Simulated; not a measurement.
{"formula": "MnRh5", "space_group": "Amm2", "property": "orbital make-up of the electronic states", "method": {"name": "r²SCAN, with Löwdin's projections of the states", "program": "our DFT code", "known_error": "In our tests on 61 crystals, our DFT code and VASP agreed within 0.05 eV on a centre and 1 point on a share nine times in ten, but another choice of orbitals often changes a share by 10 to 60% of itself, and typically moves a centre by 0.1 eV, or by 0.3 for an early metal's d and 0.7 for a metal's p."}, "notes": ["Our DFT code projects the states on free atoms' orbitals, made orthogonal by Löwdin's method, and our own script averages over energy, so counts and shares are approximate.", "A shell's centre is the mean energy of the middle 80% of its filled states, over all its element's atoms, and its marks are the means around their 10% and 90% points. Its count includes its share of the bonds, so a formally empty shell has one too.", "Energies are from the Fermi level, and states are counted down to −12 eV. A shell may have gaps between its marks, so its centre is a mean and needn't be a level. Weight in a distant band can pull a mark far out, and the centre too.", "Densities of states are of both spins, and are converged to about 5%, except beside narrow peaks and in dips. Those at the Fermi level are averaged over about 0.1 eV, so beside a steep edge they take in its tail.", "The rest of the states lies in shells that aren't named, such as most elements' outer s, or in no orbital, as between the atoms. Most metals' empty p shells aren't projected on, so their neighbours' counts and shares take in part of that weight.", "The remaining notes are on the crystal's structure and ground state.", "r²SCAN can give a metal moments that are too large, or that the real one lacks, and can choose the wrong order."], "caution": "The crystal's structure or ground state is in some doubt; see the notes after the results.", "structure": {"cell": {"a": 4.331, "b": 2.715, "c": 14.003}, "sites": [["Mn", "2a", 0, 0, 0], ["Rh", "2a", 0, 0, 0.3349], ["Rh", "2a", 0, 0, 0.6642], ["Rh", "2b", 0.5, 0, 0.1119], ["Rh", "2b", 0.5, 0, 0.4462], ["Rh", "2b", 0.5, 0, 0.7794]], "relaxed_in": "r²SCAN", "starting_structure": "a calculated one from the Alexandria database"}, "values": {"filled_shells": {"Mn 3d": {"electrons_per_atom": 5.5, "centre_eV": -2.98, "lower_mark_eV": -5.0, "upper_mark_eV": -1.0}, "Rh 4d": {"electrons_per_atom": 8.2, "centre_eV": -3.08, "lower_mark_eV": -5.4, "upper_mark_eV": -0.7}}, "states_at_the_fermi_level_per_eV_per_atom": 1.38, "mean_states_per_eV_per_atom_in_ranges_from_the_fermi_level": {"−1.5 to 0 eV": 1.16, "−0.3 to 0 eV": 1.3, "0 to 0.3 eV": 1.49, "0 to 1.5 eV": 0.88}, "shares_at_the_fermi_level_percent": {"Rh 4d": 88, "Mn 3d": 7, "the rest": 5}, "states_at_the_fermi_level_per_eV_per_atom_of_its_element": {"Mn 3d": 0.61, "Rh 4d": 1.45}}, "ground_state": {"method": "r²SCAN", "program": "our DFT code", "energy_above_hull_meV_per_atom": 53, "magnetic_order": "antiferromagnetic"}, "notes_on_the_results": {"notes": ["Within 1.5 eV of the Fermi level the density of states, per eV and atom and averaged over about 0.1 eV, is highest (1.52) at +0.25 eV. Within 1.5 eV of the Fermi level it is lowest (0.35) at +1.00 eV.", "The remaining notes are on the crystal's structure and ground state.", "Another structure of this formula, one from Alexandria in space group Cmmm, lies 34 meV per atom below the crystal."]}, "run_times": {"this_property": ["Our DFT code, r²SCAN single point with density of states (12 atoms, 280 k-points, 1,950-point k-mesh for the density of states, spin-polarised): 6.9 min on 16 vCPUs (Intel Xeon)."]}}